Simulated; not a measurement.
{"step": "BHF2* → BHF* + F*", "face": "Rh(111)", "about": "Part of a network of reactions for the thermal atomic layer deposition of Rh on itself. The slab was cut from the crystal at rev-vdW-DF2's lattice (a = 3.811 Å), and is 6.6 Å thick, with its lowest 50% of atoms held. In rev-vdW-DF2's tests of this slab with Cl, CO and an adatom, a finer k-mesh than the energies' moved an energy of adsorption by up to 0.01 eV (0.6%), a wider cell (where the site was the same) by 0.04 eV (2.1%), and more held layers by 0.06 eV (3.0%), where the percentages are of those energies' mean size. The clean slab has no moment in rev-vdW-DF2, but r²SCAN+rVV10 has a magnetic state that is 3 meV an atom lower, which isn't used.", "method": "Plane-wave PAW DFT in our DFT code. rev-vdW-DF2 made the structures and vibrations, from starts that learned potentials proposed, and r²SCAN+rVV10, optB88-vdW and RPBE are single points on those structures. optB88-vdW is close kin to rev-vdW-DF2, so their agreement shows little, and RPBE has no dispersion, so it binds large fragments too weakly. A star marks what is adsorbed. Each fragment is alone in its cell on a clean face, where a film that grows is crowded and rough. Energies are electronic, with no zero-point energy unless they say so. The slab is Rh64, with its lowest 32 atoms held, in a cell of 1.01 nm² by 25 Å, with a dipole correction. Its k-mesh is 2×2 shifted for structures and 3×3 shifted for energies, which are extrapolated from a Gaussian smearing of 0.2 eV. Each energy had a search for lower electronic states. rev-vdW-DF2's also tested for a magnet, and the other methods have spin only where it found one. Wavenumbers are with the slab held still, so by the reduced mass the stretch of a bond to one of its atoms is too low, by up to about half where that atom is much the lighter. Reactants and products are each at their lowest found, and apart, from runs that aren't among those timed here. Free molecules and solids were relaxed in rev-vdW-DF2 too, in cells and meshes of their own, and each method has one cutoff for them and the slab. Atoms count as bonded within 1.22 times the sum of their covalent radii plus 0.1 Å, and hollows of different stacking aren't told apart.", "search": "The learned potential PET-MAD began 36 scans and 80 guesses with the bonds half made, and refined the lowest. Another learned potential climbed from 32 copies of the lowest tops. DFT tried 2 of the lowest paths, and a lower one may exist. Moves between sites and conformers are taken to be faster than the step. One calculator jumped between all these structures, which is the likely cause of any warning on its trajectory's energy.", "known_errors": ["Against 15 barriers of small molecules on Ru, Rh, Ir and NiAl, derived from measurements (three are those of functionals that match molecular beams, one of them RPBE), the mean absolute error was 0.41 eV (46% of the mean size) in rev-vdW-DF2, 0.50 (55%) in r²SCAN+rVV10, 0.35 (39%) in optB88-vdW and 0.16 (18%) in RPBE. On average rev-vdW-DF2 put the 7 from the gas 0.56 eV (77%) too low, the 5 splittings on the surface 0.29 eV (31%) too low and the 3 recombinations 0.28 eV (22%) too high. In rev-vdW-DF2, 29 differences between them of over 0.2 eV (0.87 on average) were 58% off, and 86% had the right sign. So rev-vdW-DF2 missed our pass mark (0.2 eV and 25%, with differences under 50% off and 85% right in sign). RPBE met it. Trends between faces are barely tested. No measured case had a halogen, a precursor or a large ligand, or was on Mo or a silicide.", "A random 162 steps were searched again on PET-MAD alone, about three times as hard and from another seed. In rev-vdW-DF2 its top was over 0.1 eV lower (about 14% of a typical barrier) in 24, and that much higher in 11. Only 10 of the lower ones were converged saddles that lead to the products, and those were at most 0.5 eV lower.", "As a test of the program alone, VASP made r²SCAN+rVV10 single points on the same structures for 1099 steps of smaller fragments without spin. Its barriers differed from our DFT code's by a mean 0.004 eV (0.6% of their mean size), and by at most 0.03."], "outcome": "On the lowest proposed path DFT couldn't converge this step's saddle, so the barrier is only an estimate, which may be too high or too low. The top is no stationary point: DFT relaxed it with its reacting coordinates held where PET-MAD's path was highest, and with springs on any other bond within the adsorbate that was about to part. ", "in_rev-vdW-DF2": {"apart": {"BHF*": "B to 1 Rh", "F*": "F to 3 Rh"}, "at_the_top": {"bonds_to_the_slab_Å": {"F1–Rh(s)": [2.0], "B2–Rh(s)": [2.09, 2.09], "H3–Rh(s)": [1.64]}, "own_bonds_Å": {"B2–H3": 1.4, "B2–F4": 1.32}, "bader_charge_e": -0.38, "bader_charges_e": {"F1": -0.61, "B2": 1.27, "H3": -0.22, "F4": -0.81}, "work_function_eV": {"clean": 5.43, "with_it": 5.85}, "d_band_centre_of_the_bonded_atoms_when_clean_eV": -1.77, "largest_move_of_a_slab_atom_Å": 0.1, "wavenumbers_cm-1": "254i 54 108 131 230 288 358 423 444 1233 1280 1876", "structure_Å": "F1 0.00 0.00 2.04; B2 1.92 -1.08 1.67; H3 2.46 0.21 1.73; F4 2.04 -1.54 2.89; Rh(s) -0.18 0.13 0.05; Rh(s) 2.58 0.13 0.10; Rh(s) 1.21 -2.22 0.06"}}, "notes": ["BHF2* has no energy, as it relaxed to BF2* + H*.", "No barrier was sought between the gas and its adsorbed state."], "run_times": ["a search for a fragment's poses with the learned potential PET-MAD (68 atoms): 435 s on 16 vCPUs (AMD EPYC).", "a search for a step's saddles with the learned potential PET-MAD (68 atoms): 2,099 s on 16 vCPUs (AMD EPYC).", "rev-vdW-DF2 search for a saddle and its ends in our DFT code, with the learned potential PET-MAD choosing the steps (68 atoms): 1,369 s on 16 vCPUs (Intel Xeon).", "rev-vdW-DF2 relaxation of a slab in our DFT code (64 atoms): 27 s on 16 vCPUs (AMD EPYC).", "rev-vdW-DF2 single point on a slab in our DFT code, with a search for lower electronic states, 3 runs (64 to 68 atoms): 18 to 312 s each on 16 vCPUs (AMD EPYC).", "r²SCAN+rVV10 single point on a slab in our DFT code, with a search for lower electronic states, 2 runs (64 to 68 atoms): 101 to 153 s each on 16 vCPUs (AMD EPYC).", "optB88-vdW single point on a slab in our DFT code, with a search for lower electronic states, 2 runs (64 to 68 atoms): 40 to 63 s each on 16 vCPUs (AMD EPYC).", "RPBE single point on a slab in our DFT code, with a search for lower electronic states, 2 runs (64 to 68 atoms): 29 to 43 s each on 16 vCPUs (AMD EPYC).", "searches for saddles and their ends with a learned potential, and not DFT (68 atoms): 25 s on one shared H100.", "rev-vdW-DF2 force constants of an adsorbate by finite differences in our DFT code (68 atoms): 703 s on 16 vCPUs (Intel Xeon)."]}